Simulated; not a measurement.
{"formula": "YRh2Zn", "space_group": "Fm-3m", "property": "orbital make-up of the electronic states", "method": {"name": "r²SCAN, with Löwdin's projections of the states", "program": "our DFT code", "known_error": "In our tests on 61 crystals, our DFT code and VASP agreed within 0.05 eV on a centre and 1 point on a share nine times in ten, but another choice of orbitals often changes a share by 10 to 60% of itself, and typically moves a centre by 0.1 eV, or by 0.3 for an early metal's d and 0.7 for a metal's p."}, "notes": ["Our DFT code projects the states on free atoms' orbitals, made orthogonal by Löwdin's method, and our own script averages over energy, so counts and shares are approximate.", "A shell's centre is the mean energy of the middle 80% of its filled states, over all its element's atoms, and its marks are the means around their 10% and 90% points. Its count includes its share of the bonds, so a formally empty shell has one too.", "In our tests against measurement (in arXiv:1505.05245 and arXiv:2007.11150), r²SCAN put the d states of Zn and Cd 1.6 to 3.2 eV too high.", "Energies are from the Fermi level, and states are counted down to −12 eV, or −17 for Y 4d and Zn 3d. A shell may have gaps between its marks, so its centre is a mean and needn't be a level. Weight in a distant band can pull a mark far out, and the centre too.", "Densities of states are of both spins, and are converged to about 5%, except beside narrow peaks and in dips. Those at the Fermi level are averaged over about 0.1 eV, so beside a steep edge they take in its tail.", "The rest of the states lies in shells that aren't named, such as most elements' outer s, or in no orbital, as between the atoms. Most metals' empty p shells aren't projected on, so their neighbours' counts and shares take in part of that weight.", "The d shell of Y is wide enough to take in part of the neighbours' states, so its weight in the filled states and at the Fermi level can be too high."], "caution": "The crystal's structure or ground state is in some doubt; see the notes after the results.", "values": {"filled_shells": {"Y 4d": {"electrons_per_atom": 2.2, "centre_eV": -2.65, "lower_mark_eV": -5.0, "upper_mark_eV": -0.7}, "Rh 4d": {"electrons_per_atom": 8.6, "centre_eV": -1.97, "lower_mark_eV": -3.5, "upper_mark_eV": -0.8}, "Zn 3d": {"electrons_per_atom": 10.0, "centre_eV": -6.74, "lower_mark_eV": -6.8, "upper_mark_eV": -6.6}}, "states_at_the_fermi_level_per_eV_per_atom": 0.51, "mean_states_per_eV_per_atom_in_ranges_from_the_fermi_level": {"−1.5 to 0 eV": 1.28, "−0.3 to 0 eV": 0.61, "0 to 0.3 eV": 0.37, "0 to 1.5 eV": 0.36}, "shares_at_the_fermi_level_percent": {"Rh 4d": 55, "Y 4d": 19, "the rest": 26}, "states_at_the_fermi_level_per_eV_per_atom_of_its_element": {"Y 4d": 0.38, "Rh 4d": 0.57, "Zn 3d": 0.007}}, "structure": {"cell": {"a": 6.406}, "sites": [["Y", "4a", 0, 0, 0], ["Rh", "8c", 0.25, 0.25, 0.25], ["Zn", "4b", 0.5, 0.5, 0.5]], "relaxed_in": "r²SCAN", "starting_structure": "a calculated one from the Materials Project"}, "ground_state": {"method": "r²SCAN", "program": "our DFT code", "energy_above_hull_meV_per_atom": 39, "magnetic_order": "none"}, "notes_on_the_results": {"notes": ["Within 1.5 eV of the Fermi level the density of states, per eV and atom and averaged over about 0.1 eV, is highest (2.75) at −1.30 eV. It stays above half of that from −1.73 to −0.93 eV, which reaches beyond those 1.5 eV. Within 1.5 eV of the Fermi level it is lowest (0.13) at +0.90 eV.", "The remaining notes are on the crystal's structure and ground state.", "Another structure of this formula, one built by analogy with a form of YRh₂Ge, in space group P6_3/mmc, lies 30 meV per atom below the crystal."]}, "run_times": {"this_property": ["Our DFT code, r²SCAN single point with density of states (4 atoms, 10×10×10 k-mesh, 18×18×18 k-mesh for the density of states): 13 s on 4 vCPUs (Intel Xeon)."]}}